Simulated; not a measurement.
{"formula": "MnPd5Al2", "space_group": "I4/mmm", "property": "magnetic moments under pressure", "method": {"name": "r²SCAN, from cells of slightly less and more volume with the shape and atoms relaxed, at 0 K", "program": "dft", "known_error": "In our tests of r²SCAN on three strongly magnetic metals, the net moment's fall with pressure was within 12% of the measured one in two of them, but three times too small in YFe₂, and in 29 crystals whose d ln m/d ln V was 1 or more, another meta-GGA found no magnetic order in half, and typically differed by a factor of two in the rest."}, "notes": ["The remaining notes are on the crystal's structure and ground state.", "r²SCAN can give a metal moments that are too large, or that the real one lacks, and can choose the wrong order."], "structure": {"cell": {"a": 4.076, "c": 13.996}, "sites": [["Mn", "2a", 0, 0, 0], ["Pd", "2b", 0, 0, 0.5], ["Pd", "8g", 0, 0.5, 0.138], ["Al", "4e", 0, 0, 0.2517]], "relaxed_in": "r²SCAN", "starting_structure": "a calculated one from the Open Quantum Materials Database"}, "values": {"log_moment_slope_with_log_volume": 0.18, "hydrostatic_bulk_modulus_GPa": 160}, "ground_state": {"method": "r²SCAN", "program": "dft", "energy_above_hull_meV_per_atom": 37, "magnetic_order": "antiferromagnetic"}, "notes_on_the_results": {"notes": ["With 2% less and more volume (steps of 0.02 in ln V), and the shape and atoms relaxed, in the same magnetic order, the pressure changes by +3.36 and −3.03 GPa, which is a bulk modulus of 160 GPa. Each 1% of volume changes a by 0.32% and c by 0.35%.", "The integral of the spin density's size, which is 0.64 μB per atom, changes by −0.36% when squeezed and by +0.34% when stretched, so d ln m/d ln V is 0.18."]}, "run_times": {"this_property": ["r²SCAN relaxation in a fixed cell, 7 runs (16 atoms, 392 k-points, spin-polarised): from 18 s (3 steps) to 65 s (2 steps) on 16 vCPUs, summing to 4.0 min."]}}